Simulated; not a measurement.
{"formula": "YPd2Si", "space_group": "Pnma", "property": "a calculation that gave no result", "of": {"calculation": "a search for hops in a learned potential", "settings": {"ion": "Pd", "by": "vacancy"}}, "method": {"name": "a search for hops in a learned potential, for the crystal as relaxed in r²SCAN", "program": "UPET 0.3.1, and the DFT code"}, "structure": {"cell": {"a": 7.332, "b": 6.932, "c": 5.516}, "sites": [["Y", "4c", 0.0291, 0.25, 0.1425], ["Pd", "8d", 0.1768, 0.0521, 0.5939], ["Si", "4c", 0.377, 0.25, 0.857]], "relaxed_in": "r²SCAN", "starting_structure": "a calculated one from the Materials Project"}, "ground_state": {"method": "r²SCAN", "program": "dft", "energy_above_hull_meV_per_atom": 0, "magnetic_order": "none"}, "notes_on_the_results": {"notes": ["No barrier is given for Pd by vacancies, since the lowest path that was found between Pd's own sites needs a hop of 2.88 Å, while Si's lie 2.48 Å from them, so that a cycle of jumps through those, which isn't tried, may be lower. So DFT had no sound path to calculate. The search ran in the learned potential PET-MAD, in a supercell of 64 atoms that repeats every 11.0 Å, with the crystal's lattice held. The vacancy and its saddles were then relaxed again in a cell of 256 atoms (17.7 Å), whose energies are given. Energies are counted from the vacancy's lowest form. The lowest hops are one of 2.88 Å, with its saddle at 1.12 eV; one of 2.74 Å along b, at 1.32 eV; one of 3.05 Å, at 1.49 eV. Of 5 candidate hops, 3 were followed to a saddle. As the potential relaxes them, without DFT, the hops that it followed to a saddle cross the crystal along b at 1.32 eV, which fails a check and may be far off. That figure doesn't count as a value. Every barrier, place, length and energy here, but the perfect crystal's, comes from structures that the learned potential relaxed and DFT didn't. Within one search, any second potential only recalculates the energies, with no atom moved, and its figures aren't given here."]}, "run_times": {"this_calculation": ["The learned potential PET-MAD, relaxations and nudged elastic bands for a vacancy's hops, then single points of the smaller cell in PET-OMat (63 atoms, at least 3 paths, minima and saddles relaxed again with 255 atoms): 1.9 min on 16 vCPUs (AMD EPYC)."]}}